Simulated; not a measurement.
{"formula": "Ca2NiRh4B4", "space_group": "Fmmm", "property": "Bader charges", "method": {"name": "r²SCAN, with Bader's analysis of the density", "program": "our DFT code", "known_error": "In our tests on over 100 crystals, our DFT code's and VASP's mean charges of an element differed by 0.01 e in the median, and by about 0.3 e at most, in perchlorates, where our DFT code's match a calculation with all the electrons."}, "notes": ["Sites are numbered by element in the order of the structure's list, and are given only where an element's atoms differ by 0.05 e or more.", "A Bader charge is not an oxidation state: in a salt it's usually smaller, and in an alloy it also counts how the atoms share the space.", "Our own script averages the atoms' charges, and gives any maximum of the density on a bond between two like atoms of a non-metal or metalloid to those atoms.", "Electrons between the atoms, as in an electride, count as an atom's unless the density has a maximum there."], "structure": {"cell": {"a": 5.484, "b": 9.314, "c": 11.225}, "sites": [["Ca", "8i", 0, 0, 0.3596], ["Ni", "4a", 0, 0, 0], ["Rh", "8e", 0.25, 0.25, 0], ["Rh", "8f", 0.25, 0.25, 0.25], ["B", "16m", 0, 0.1554, 0.1294]], "relaxed_in": "r²SCAN", "starting_structure": "a calculated one, made by putting other elements into a structure from the Materials Project or the Crystallography Open Database and relaxing it with the learned potential PET-OMat"}, "values": {"mean_charges_e": {"Ca": 1.41, "Ni": -0.18, "Rh": -0.49, "B": -0.16}, "charges_of_unlike_sites_e": {"Rh1": -0.42, "Rh2": -0.56}, "mean_basin_volumes_Å3": {"Ca": 12.4, "Ni": 13.1, "Rh": 17.1, "B": 9.3}}, "ground_state": {"method": "r²SCAN", "program": "our DFT code", "energy_above_hull_meV_per_atom": 5, "magnetic_order": "none"}, "run_times": {"this_property": ["Our DFT code, r²SCAN single point with Bader charges (11 atoms, 9×9×9 k-mesh): 9 s on 16 vCPUs (AMD EPYC)."]}}